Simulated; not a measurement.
{"formula": "K3NaRe2O9", "space_group": "P6_3/mmc", "property": "orbital make-up of the electronic states", "method": {"name": "r²SCAN, with Löwdin's projections of the states", "program": "our DFT code", "known_error": "In our tests on 61 crystals, our DFT code and VASP agreed within 0.05 eV on a centre and 1 point on a share nine times in ten, but another choice of orbitals often changes a share by 10 to 60% of itself, and typically moves a centre by 0.1 eV, or by 0.3 for an early metal's d and 0.7 for a metal's p."}, "notes": ["Our DFT code projects the states on free atoms' orbitals, made orthogonal by Löwdin's method, and our own script averages over energy, so counts and shares are approximate.", "A shell's centre is the mean energy of the middle 80% of its filled states, over all its element's atoms, and its marks are the means around their 10% and 90% points. Its count includes its share of the bonds, so a formally empty shell has one too.", "What a shell has below the lowest energy that is counted, as in the 2s bands of N, O and F, is left out, so its count can be short.", "Energies are from the valence-band top, and states are counted down to −12 eV, or −17 for K 3p. A shell may have gaps between its marks, so its centre is a mean and needn't be a level. Weight in a distant band can pull a mark far out, and the centre too.", "The shares of the highest filled and the lowest empty state are means over any states that are degenerate with them. Those within 0.3 eV can differ, since a flatter band nearby can outweigh that state.", "The rest of the states lies in shells that aren't named, such as most elements' outer s, or in no orbital, as between the atoms. Most metals' empty p shells aren't projected on, so their neighbours' counts and shares take in part of that weight.", "These states are calculated without spin–orbit coupling, which would split Re 5d.", "The remaining notes are on the crystal's structure and ground state.", "The gap in r²SCAN is typically 20 to 30% too narrow, by our tests."], "values": {"filled_shells": {"K 3p": {"electrons_per_atom": 6.0, "centre_eV": -12.12, "lower_mark_eV": -12.3, "upper_mark_eV": -11.8}, "Re 5d": {"electrons_per_atom": 3.8, "centre_eV": -5.44, "lower_mark_eV": -6.0, "upper_mark_eV": -4.5}, "O 2p": {"electrons_per_atom": 4.8, "centre_eV": -2.87, "lower_mark_eV": -5.6, "upper_mark_eV": -0.8}}, "shares_within_0.3_eV_of_the_valence_band_top_percent": {"O 2p": 99, "the rest": 1}, "shares_within_0.3_eV_of_the_conduction_band_bottom_percent": {"Re 5d": 55, "O 2p": 39, "the rest": 6}, "shares_of_the_highest_filled_state_percent": {"O 2p": 99, "the rest": 1}, "shares_of_the_lowest_empty_state_percent": {"Re 5d": 54, "O 2p": 40, "the rest": 6}}, "structure": {"cell": {"a": 5.997, "c": 14.309}, "sites": [["K", "2b", 0, 0, 0.25], ["K", "4f", "1/3", "2/3", 0.1155], ["Na", "2a", 0, 0, 0], ["Re", "4f", "1/3", "2/3", 0.6488], ["O", "6h", 0.5298, 0.0596, 0.25], ["O", "12k", 0.1819, 0.3638, 0.5935]], "relaxed_in": "r²SCAN", "starting_structure": "a calculated one from the Materials Project"}, "ground_state": {"method": "r²SCAN", "program": "our DFT code", "energy_above_hull_meV_per_atom": 0, "magnetic_order": "none"}, "notes_on_the_results": {"notes": ["The highest energy at which K 3p holds most of the states is −11.77 eV, and the next band begins 5.50 eV above that."]}, "run_times": {"this_property": ["Our DFT code, r²SCAN single point with density of states (30 atoms, 75 k-points, 484-point k-mesh for the density of states): 30 s on 16 vCPUs (AMD EPYC)."]}}